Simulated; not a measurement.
{"title": "GaCl(g) + NH₂* → NH(GaHCl)*, at a surface Ga atom on otherwise H-covered GaN(0001)", "sort": "insertion in a surface bond", "process": "epitaxy on GaN from the vapour, or its doping, pretreatment or contamination", "equation": "GaCl(g) + NH₂* → NH(GaHCl)*", "surface": "H-covered GaN(0001): the face that ends in Ga. Three top atoms in four bear H, except at the reacting site. The site is two neighbouring top atoms (Ga and Ga), of which the first bears NH₂ and the second H. The step takes place at the first of those two atoms. In the equation, * marks a group on the surface.", "molecules": ["gallium monochloride"], "series": [{"series": "insertion in a surface bond, as the reaction changes (crystal: GaN; face: (0001); cover of the other sites: H; other atom's group: H; at a surface Ga atom, with one top atom in four uncovered)", "what_changes": "the reaction", "here": "GaCl(g) + NH₂* → NH(GaHCl)*"}, {"series": "insertion in a surface bond, as the crystal changes (reaction: GaCl(g) + NH₂* → NH(GaHCl)*; face: (0001); cover of the other sites: H; other atom's group: H)", "what_changes": "the crystal", "here": "GaN, at a surface Ga atom, with one top atom in four uncovered"}], "method": {"slab": "The slab has 8 atomic layers, and was built at the bulk's r²SCAN+rVV10 lattice constants. Its lowest two layers are held, as is the underside's ending of H on three dangling bonds in four and BF₃ on the fourth. The top's reconstruction and cover were chosen, and weren't tested against others. For this record DFT relaxed all but the 45 held atoms of the slab's 128 (Ga₄₈B₃N₄₉H₁₉F₉), in a periodic cell of 11.01 by 11.01 Å at 120° (1.05 nm²) that is 27.5 Å high.", "dft": "Plane-wave PAW DFT in our DFT code, with a cutoff of 570 eV (around which the plane waves fade out), a 2×2 mesh of k-points shifted from Γ by 0.5 and 0.5 of a step, Gaussian smearing of 0.02 eV and a dipole correction. Each gas is one molecule in a box, at the same cutoff. Structures were converged on r²SCAN+rVV10's own forces, to 0.03 eV/Å unless a doubt says otherwise, by our optimiser, in which a learned potential only chooses the next point. Each energy is then a single point with a search for lower electronic states, magnetic ones included. The values in HSE06-D3(BJ), rev-vdW-DF2, RPBE and ωB97M-V are such single points on r²SCAN+rVV10's structures, and not those methods' own minima or saddles. RPBE has no dispersion term, so can put a state that dispersion binds, as it does a large adsorbed molecule, far too high.", "search": "Paths were searched with the potential PET-MAD (PET-MAD-S 1.6, learned from r²SCAN without spin), with D3(BJ) added. From 2 choices of reacting atoms it relaxed 112 poses with the bonds half made, tried to climb from 19 of them to saddles, and drove the bonds from 26 other starts, and found 8 paths, repeats included. One of the lowest paths was then tried in DFT. Each saddle has a negative curvature in DFT, and was followed down on both sides. A lower path, or another reaction altogether, may exist. Any barrier between the gas and the path's start wasn't searched for in DFT.", "zero_point_terms": "They are harmonic, from the vibrations of 6 atoms at and around the reacting bonds, with all the others held. Each is for r²SCAN+rVV10's own states, and needn't suit a method whose value is between others.", "warnings": "The optimiser's points go through the program's interface for dynamics, which can warn of a trajectory's energy whenever the search jumps to an unrelated structure. A real change of electronic state at a given structure shows against its single point, and is then listed as a doubt."}, "known_errors": ["This sort of step hasn't been checked against measurements. Where 17 of our saddles' energies from the gas were set against experiments, mostly for small molecules on silicon and metals, r²SCAN+rVV10 was off by 0.38 eV on average (70% of their mean size), and too low in 16. On the same structures the error was 0.30 eV (55%) in rev-vdW-DF2, 0.28 eV (51%) in RPBE.", "In 94 random steps of this kind, a second search with two to four times the tries found a path more than 0.1 eV lower, or one with no barrier, in 6, where barriers averaged 1.0 eV. Six slower ones hadn't ended, and neither search can find a mechanism that wasn't among its routes.", "On our structures, mostly of non-metals, VASP's single points repeated 133 of r²SCAN+rVV10's barriers to 0.008 eV on average (1% of their mean size), and 159 reaction energies to 0.012 eV (1%). A finer k-mesh moved such values by under 0.01 eV on average (under 1%), and by 0.17 eV at most.", "Energies are electronic ones, extrapolated to no smearing, with no zero-point, thermal or entropy terms and no spin–orbit coupling. They hold for this slab and coverage, and the slab's size wasn't varied for this case."], "doubts": ["Some of these results are doubtful; see the notes after them."], "reacting_bonds": {"site_and_mechanism": "the Ga atom enters the N–H bond", "bonds_to_form": ["Ga129–N126", "Ga129–H127"], "bonds_to_break": ["N126–H127"]}, "outcome": "One saddle was found on the path.", "values": [{"quantity": "barrier", "definition": "The energy of the saddle less that of the path's start.", "eV": {"r²SCAN+rVV10": 2.95, "HSE06-D3(BJ)": 3.07, "rev-vdW-DF2": 2.87, "RPBE": 2.87, "ωB97M-V": 3.27}, "agreement": "The slab's 4 methods with dispersion span 0.40 eV, or 14% of r²SCAN+rVV10's value.", "zero_point_term_to_add_eV": {"r²SCAN+rVV10": -0.19}}, {"quantity": "saddle's energy from the gas", "definition": "The energy of the saddle less that of the reactants apart. It's negative where the saddle lies below the gas's level.", "eV": {"r²SCAN+rVV10": 0.76, "HSE06-D3(BJ)": 0.85, "rev-vdW-DF2": 1.19, "RPBE": 1.69, "ωB97M-V": 1.33}, "agreement": "The slab's 4 methods with dispersion agree on the sign, and span 0.57 eV, or 75% of r²SCAN+rVV10's value. RPBE, without dispersion, has the same sign as r²SCAN+rVV10.", "zero_point_term_to_add_eV": {"r²SCAN+rVV10": -0.14}}, {"quantity": "reverse barrier", "definition": "The energy of the saddle less that of the path's end.", "eV": {"r²SCAN+rVV10": 1.78, "HSE06-D3(BJ)": 1.82, "rev-vdW-DF2": 1.64, "RPBE": 1.67, "ωB97M-V": 2.0}, "agreement": "The slab's 4 methods with dispersion span 0.36 eV, or 20% of r²SCAN+rVV10's value.", "zero_point_term_to_add_eV": {"r²SCAN+rVV10": -0.04}}, {"quantity": "adsorption energy", "definition": "The energy of the path's start less that of the reactants apart. It's negative where the gas binds. The value includes a change of the surface's own, in which Ga1–N126 parted. Only places near the reacting sites were searched.", "eV": {"r²SCAN+rVV10": -2.19, "HSE06-D3(BJ)": -2.22, "rev-vdW-DF2": -1.68, "RPBE": -1.18, "ωB97M-V": -1.94}, "agreement": "The slab's 4 methods with dispersion agree on the sign, and span 0.54 eV, or 25% of r²SCAN+rVV10's value. RPBE, without dispersion, has the same sign as r²SCAN+rVV10.", "zero_point_term_to_add_eV": {"r²SCAN+rVV10": 0.04}}, {"quantity": "reaction energy", "definition": "The energy of the path's end less that of the reactants apart. It's negative where the step releases energy. The product is the minimum in which this path ends, and may not be the lowest.", "eV": {"r²SCAN+rVV10": -1.02, "HSE06-D3(BJ)": -0.97, "rev-vdW-DF2": -0.45, "RPBE": 0.03, "ωB97M-V": -0.67}, "agreement": "The slab's 4 methods with dispersion agree on the sign, and span 0.57 eV, or 56% of r²SCAN+rVV10's value.", "zero_point_term_to_add_eV": {"r²SCAN+rVV10": -0.1}}], "rate_constants": {"about": "log₁₀ of rates in s⁻¹ over one saddle at one site, by harmonic transition-state theory. Each takes its method's energies, and r²SCAN+rVV10's quantum vibrations of the atoms that the zero-point terms cover, with those under 50 cm⁻¹ raised to that. The spread is that of the methods with dispersion. It isn't the whole error, since tunnelling, other paths, anharmonic motion and the other atoms' entropy are left out. None is given where a barrier is too low for the theory, or from a molecule that the method binds by under 3kT. They haven't been checked against measurements, and aren't rates of growth or etching.", "tables": [{"of": "From the gas over the saddle. It's for a free site and an ideal gas at 1 Torr, and holds while adsorbed molecules mostly desorb again. None is given where they would mostly fill the site.", "rates": [{"celsius": 700, "log10_per_second": {"r²SCAN+rVV10": null, "HSE06-D3(BJ)": null, "rev-vdW-DF2": -3.5, "RPBE": -6.1, "ωB97M-V": -4.2}}, {"celsius": 900, "log10_per_second": {"r²SCAN+rVV10": -0.6, "HSE06-D3(BJ)": -1.0, "rev-vdW-DF2": -2.4, "RPBE": -4.6, "ωB97M-V": -3.0}, "spread_in_decades": 2.4}, {"celsius": 1100, "log10_per_second": {"r²SCAN+rVV10": -0.1, "HSE06-D3(BJ)": -0.4, "rev-vdW-DF2": -1.6, "RPBE": -3.5, "ωB97M-V": -2.1}, "spread_in_decades": 2.0}]}, {"of": "From the path's start over the saddle. The molecule can desorb instead, so this doesn't rank gases by how readily they react.", "rates": [{"celsius": 700, "log10_per_second": {"r²SCAN+rVV10": -1.3, "HSE06-D3(BJ)": -2.0, "rev-vdW-DF2": -0.9, "RPBE": -0.9, "ωB97M-V": -3.0}, "spread_in_decades": 2.1}, {"celsius": 900, "log10_per_second": {"r²SCAN+rVV10": 1.2, "HSE06-D3(BJ)": 0.6, "rev-vdW-DF2": 1.5, "RPBE": 1.5, "ωB97M-V": -0.2}, "spread_in_decades": 1.7}, {"celsius": 1100, "log10_per_second": {"r²SCAN+rVV10": 3.0, "HSE06-D3(BJ)": 2.5, "rev-vdW-DF2": 3.2, "RPBE": 3.2, "ωB97M-V": 1.8}, "spread_in_decades": 1.4}]}, {"of": "Backwards from the path's end over the saddle.", "rates": [{"celsius": 700, "log10_per_second": {"r²SCAN+rVV10": 3.8, "HSE06-D3(BJ)": 3.6, "rev-vdW-DF2": 4.6, "RPBE": 4.4, "ωB97M-V": 2.7}, "spread_in_decades": 1.9}, {"celsius": 900, "log10_per_second": {"r²SCAN+rVV10": 5.4, "HSE06-D3(BJ)": 5.2, "rev-vdW-DF2": 6.0, "RPBE": 5.9, "ωB97M-V": 4.5}, "spread_in_decades": 1.5}, {"celsius": 1100, "log10_per_second": {"r²SCAN+rVV10": 6.5, "HSE06-D3(BJ)": 6.4, "rev-vdW-DF2": 7.0, "RPBE": 6.9, "ωB97M-V": 5.7}, "spread_in_decades": 1.3}]}]}, "states": {"about": "All of these are r²SCAN+rVV10's, unless a key names another method. An atom's number is its place in the cell, and a bonded neighbour is any atom within about 1.3 times the sum of the covalent radii, which at a saddle can be a mere contact. Energies count from the surface before the step, with any arriving gas far away. An imaginary wavenumber is from DFT's curvature along a direction that the optimiser's model gave, so its size is a lower limit. Stiff vibrations are the harmonic ones above 1300 cm⁻¹, of the atoms around the reacting bonds alone. A slab's gap and edges are those of the whole thin slab at its k-points, surface states and underside included, so they aren't the material's own. Those points omit Γ, so they can overstate even the slab's gap, and serve only to compare states. Where a molecule has no bound empty level, its LUMO is a state of its box. The dipole is the whole cell's, and is positive where its positive end is on top.", "in_order": [{"state": "the surface before the step", "is": "a minimum", "lengths_Å": {"N126–H127": 1.02}, "stiff_vibrations_per_cm": [1543, 3430, 3526], "bonded_neighbours_Å": {"N126": "H128 1.02, H127 1.02, Ga6 2.08, Ga1 2.09", "H127": "N126 1.02"}, "bader_charges_e": {"N126": -1.3, "H127": 0.4}, "gap_eV": {"r²SCAN+rVV10": 3.23, "HSE06-D3(BJ)": 4.12}, "band_edges_from_the_vacuum_eV": {"r²SCAN+rVV10": {"highest_filled": -6.6, "lowest_empty": -3.37}, "HSE06-D3(BJ)": {"highest_filled": -7.12, "lowest_empty": -3.0}}, "dipole_e_Å": 0.96}, {"state": "the arriving gas", "is": "a molecule of GaCl", "bonded_neighbours_Å": {"Ga129": "Cl130 2.20"}, "bader_charges_e": {"Ga129": 0.65}, "homo_lumo_gap_eV": {"r²SCAN+rVV10": 4.64, "HSE06-D3(BJ)": 5.15}}, {"state": "the path's start", "is": "a minimum", "energy_eV": -2.19, "lengths_Å": {"Ga129–N126": 2.05, "Ga129–H127": 2.57, "N126–H127": 1.02}, "stiff_vibrations_per_cm": [1553, 3440, 3521], "bonded_neighbours_Å": {"N126": "H128 1.02, H127 1.02, Ga6 1.96, Ga129 2.05", "H127": "N126 1.02", "Ga129": "H125 2.00, N126 2.05, Cl130 2.14, Ga1 2.44"}, "bader_charges_e": {"N126": -1.31, "H127": 0.4, "Ga129": 0.96, "sum over the atoms from the gas": 0.36}, "gap_eV": {"r²SCAN+rVV10": 3.02, "HSE06-D3(BJ)": 3.75}, "dipole_e_Å": 0.64, "other_bonds_since_the_reactants": "Ga1–Ga129 and H125–Ga129 formed, and Ga1–N126 parted"}, {"state": "the saddle", "is": "a saddle", "energy_eV": 0.76, "lengths_Å": {"Ga129–N126": 1.9, "Ga129–H127": 1.71, "N126–H127": 1.56}, "angles_deg": {"H127–N126–Ga129": 58, "N126–H127–Ga129": 71}, "imaginary_wavenumber_per_cm": 1400, "stiff_vibrations_per_cm": [1566, 3505], "bonded_neighbours_Å": {"N126": "H128 1.02, Ga129 1.90, Ga6 1.90", "H127": "Ga129 1.71, Ga1 1.94", "Ga129": "H127 1.71, H125 1.72, N126 1.90, Cl130 2.12"}, "bader_charges_e": {"N126": -1.37, "H127": -0.08, "Ga129": 1.36, "sum over the atoms from the gas": 0.8}, "gap_eV": {"r²SCAN+rVV10": 2.48, "HSE06-D3(BJ)": 3.18}, "dipole_e_Å": 0.66, "other_bonds_since_the_reactants": "Ga1–H127 and H125–Ga129 formed, and Ga1–N126 parted"}, {"state": "the path's end", "is": "a minimum", "energy_eV": -1.02, "lengths_Å": {"Ga129–N126": 1.81, "Ga129–H127": 1.73, "N126–H127": 2.81}, "stiff_vibrations_per_cm": [1552, 3560], "bonded_neighbours_Å": {"N126": "H128 1.01, Ga129 1.81, Ga6 1.86", "H127": "Ga1 1.72, Ga129 1.73", "Ga129": "H127 1.73, H125 1.80, N126 1.81, Cl130 2.11"}, "bader_charges_e": {"N126": -1.45, "H127": -0.45, "Ga129": 1.52, "sum over the atoms from the gas": 0.97}, "gap_eV": {"r²SCAN+rVV10": 2.81, "HSE06-D3(BJ)": 3.77}, "dipole_e_Å": 0.59, "other_bonds_since_the_reactants": "Ga1–H127 and H125–Ga129 formed, and Ga1–N126 parted"}]}, "structures": {"about": "Positions in Å of the reacting groups and the atoms that hold them, with the vacuum along +z. The slab is periodic in its plane, so two bonded atoms may be printed a cell apart. The minima and saddles are r²SCAN+rVV10's.", "the path's start": "Ga1 3.65 0.00 16.45; Ga6 3.67 3.15 16.37; H125 1.22 1.48 18.01; N126 3.59 2.92 18.32; H127 4.49 3.09 18.75; H128 2.92 3.54 18.78; Ga129 3.05 0.97 18.61; Cl130 2.67 0.80 20.72", "the saddle": "Ga1 3.66 0.04 16.47; Ga6 3.68 3.14 16.43; H125 1.01 1.43 17.98; N126 3.66 2.68 18.28; H127 4.06 1.20 17.98; H128 4.09 3.26 18.99; Ga129 2.54 1.21 18.75; Cl130 2.18 0.63 20.75", "the path's end": "Ga1 3.66 0.01 16.31; Ga6 3.68 3.18 16.46; H125 1.16 1.46 18.00; N126 3.66 2.94 18.30; H127 3.43 0.16 18.01; H128 3.62 3.75 18.92; Ga129 2.75 1.49 18.87; Cl130 2.24 0.84 20.81"}, "notes_on_the_results": {"doubts": ["As relaxed, the surface differs from the surface as it was built and described: it has gained 1 Ga–N bond.", "As the surface before the step was relaxed, Ga1–N126 formed, so it may differ from its description."]}, "run_times": ["relaxations with the learned potential PET-MAD and D3(BJ) (128 atoms): 127 s on 8 vCPUs (AMD EPYC).", "search for the step's paths with the learned potential PET-MAD and D3(BJ) (130 atoms): 3,441 s on 16 vCPUs (Intel Xeon).", "r²SCAN+rVV10 relaxation in our DFT code, with the learned potential PET-MAD choosing the steps, 3 runs (128 to 130 atoms): 146 to 246 s each on 16 vCPUs (AMD EPYC, AMD EPYC 9755, Intel Xeon 6975P-C).", "r²SCAN+rVV10 single point in our DFT code, with a search for lower electronic states, 6 runs (128 to 130 atoms): 160 to 486 s each on 16 vCPUs (AMD EPYC, Intel Xeon).", "r²SCAN+rVV10 relaxation of a molecule in our DFT code, with the learned potential PET-MAD choosing the steps (2 atoms): 22 s on 8 vCPUs (AMD EPYC).", "r²SCAN+rVV10 single point of a molecule in our DFT code, with a search for lower electronic states (2 atoms): 35 s on 8 vCPUs (AMD EPYC).", "r²SCAN+rVV10 search for saddles and their ends in our DFT code, with the learned potential PET-MAD choosing the steps (130 atoms): 1,060 s on 16 vCPUs (AMD EPYC 9755).", "rev-vdW-DF2 single point of a molecule in our DFT code, with a search for lower electronic states (2 atoms): 21 s on 8 vCPUs (AMD EPYC).", "RPBE single point of a molecule in our DFT code, with a search for lower electronic states (2 atoms): 11 s on 8 vCPUs (AMD EPYC).", "HSE06-D3(BJ) single point of a molecule in our DFT code, with a search for lower electronic states (2 atoms): 19 s on 8 vCPUs (AMD EPYC).", "ωB97M-V single point of a molecule in our DFT code, with a search for lower electronic states (2 atoms): 43 s on 8 vCPUs (AMD EPYC).", "rev-vdW-DF2 single point in our DFT code, with a search for lower electronic states (128 atoms): 123 s on 16 vCPUs (AMD EPYC).", "RPBE single point in our DFT code, with a search for lower electronic states (128 atoms): 134 s on 16 vCPUs (AMD EPYC).", "HSE06-D3(BJ) single point in our DFT code, with a search for lower electronic states (128 atoms): 30 s on one H200.", "ωB97M-V single point in our DFT code, with a search for lower electronic states (128 atoms): 59 s on one H200.", "rev-vdW-DF2 single points on 3 structures in our DFT code, with a search for lower electronic states (130 atoms): 360 s on 16 vCPUs (AMD EPYC).", "RPBE single points on 3 structures in our DFT code, with a search for lower electronic states (130 atoms): 377 s on 16 vCPUs (Intel Xeon).", "HSE06-D3(BJ) single points on 3 structures in our DFT code, with a search for lower electronic states (130 atoms): 2,491 s on 16 vCPUs (AMD EPYC).", "a run of our DFT code that needed more memory (130 atoms): 3,892 s on 16 vCPUs (AMD EPYC).", "ωB97M-V single points on 3 structures in our DFT code, with a search for lower electronic states (130 atoms): 9,325 s on 32 vCPUs (AMD EPYC).", "r²SCAN+rVV10 force constants by finite differences in our DFT code, 4 runs (128 to 130 atoms): 488 to 1,421 s each on 16 vCPUs (AMD EPYC, Intel Xeon).", "r²SCAN+rVV10 force constants by finite differences in our DFT code (2 atoms): 49 s on 8 vCPUs (Intel Xeon)."]}